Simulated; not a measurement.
{"formula": "Na4Ce3HoS8", "space_group": "R-3m", "property": "magnetic ground state among collinear orders", "method": {"name": "r²SCAN", "program": "our DFT code", "known_error": "On compounds of Ce, Yb and the actinides in our tests, it told rightly whether a magnet has a net moment or is an antiferromagnet in 29 of 41, and gave moments to 30 of 43 that have no magnetic order. Its competing phases and elements may have used any of our builds. Put on one zero, their energies agreed within 0.13 meV per atom in nine of ten, but about one magnetic run in fifty ended in another state."}, "notes": ["The moments are spins alone, and a site's is that within a sphere whose radius is about 0.4 of its atom's shortest bond.", "Ho is calculated as trivalent, with its 4f electrons held in the core, so their moment and levels are left out. Its PAW file is pslibrary's, regenerated with an added f projector that was set by agreement with VASP.", "r²SCAN leaves the 4f electron of trivalent Ce at the Fermi level, which can make an insulator a metal. A partly filled 4f shell has several states in r²SCAN, and a calculation can end in one that is up to 0.1 eV per atom above the lowest.", "Beside the open 4f shell of trivalent Ce, Eu or Yb, the gap in r²SCAN usually opens at the 4f levels, and was 4 to 8 times too narrow in our tests on five oxides.", "The moment on Ce is the spin alone, without the orbital moment, which opposes the spin and is usually larger."], "caution": "Some of these results are doubtful; see the notes after them.", "structure": {"cell": {"a": 8.23, "c": 19.856}, "sites": [["Na", "3a", 0, 0, 0], ["Na", "9e", 0.5, 0, 0], ["Ce", "9d", 0.5, 0, 0.5], ["Ho", "3b", 0, 0, 0.5], ["S", "6c", 0, 0, 0.2456], ["S", "18h", 0.1615, 0.8385, 0.5772]], "relaxed_in": "r²SCAN", "starting_structure": "a calculated one from the Alexandria database"}, "values": {"magnetic_order_without_the_4f_moments_of_Ho": "ferromagnetic", "kind_of_order_is_decided_in_this_method": false, "net_moment_without_the_4f_moments_of_Ho_μB_per_formula_unit": 3.0, "magnetisation_without_the_4f_moments_of_Ho_T": 0.09, "site_moments_without_the_4f_moments_of_Ho_μB": {"Ce": 0.99}, "list_of_orders": [{"order": "parallel spins", "energy_meV_per_magnetic_atom": 0}, {"order": "spins opposed in none of the Ce–Ce pairs at 4.11 Å, all at 7.03 Å and none at 7.13 Å", "energy_meV_per_magnetic_atom": 0.0}, {"order": "spins opposed in 2/3 of the Ce–Ce pairs at 4.11 Å, 1/3 at 7.03 Å and 1/3 at 7.13 Å", "energy_meV_per_magnetic_atom": 0.2}, {"order": "spins opposed in 2/3 of the Ce–Ce pairs at 4.11 Å, 2/3 at 7.03 Å and 1/3 at 7.13 Å", "energy_meV_per_magnetic_atom": 0.2}]}, "ground_state": {"method": "r²SCAN", "program": "our DFT code", "energy_above_hull_meV_per_atom": 7}, "notes_on_the_results": {"notes": ["By their coarse meshes of k-points, the list's energies can be several meV off.", "The magnetic order is undecided, since the lowest states are too close to rank with confidence. One of them has a net moment of 1.0 μB per formula unit, and the values are for another.", "This is the lowest state found from seven collinear starts. The list's distances and energies, per Ce, are from rougher runs with fewer k-points, on the structure relaxed from parallel spins. With the full k-points, and relaxed only where that promised a gain, the best other state (spins opposed in 2/3 of the pairs at 4.11 Å, 2/3 at 7.03 Å and 2/3 at 7.13 Å) lies 0.4 meV per Ce higher. In the rougher runs, an opposed order at +0.2 meV per Ce has a gap in r²SCAN that is 0.08 eV wider than parallel spins'. The list leaves out further states, from +0.4 up."]}}